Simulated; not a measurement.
{"formula": "Pb3O4", "space_group": "P4_2/mbc", "property": "an insulator's quasiparticle gap, as photoemission measures it", "method": {"name": "a repeat of G₀W₀, starting from the crystal as relaxed in r²SCAN", "program": "VASP 6.6.1", "settings": {"start": "r²SCAN"}, "as_run": ["G₀W₀ was repeated only on a coarser k-mesh and with the smaller bases, with no estimate of the repeat's own error. The corrections for finer meshes and for the largest basis are our DFT code's in both results, and are unchecked."], "by_quantity": ["band gap, least direct gap: G₀W₀ from r²SCAN"], "the_first_calculation_in_general": "One step of many-body perturbation theory corrects a starting functional's band edges for screened exchange and correlation. Excitons, phonons and spin–orbit coupling, which usually lower absorption edges, are left out. Started from r²SCAN it averaged 0.1 eV above 24 simple solids' measured gaps, and started from HSE06 0.3, scattering by 0.2. From r²SCAN, shallow filled d levels left gaps too narrow, by 1.4 eV in CuCl and 0.5 in ZnO, probably partly because our basis is incomplete. Our DFT code calculates the quasiparticle levels. Our own scripts extrapolate them in plane waves and k-points, interpolate the corrections onto the crystal's denser bands, and for heavy atoms may estimate spin–orbit coupling from its effect in r²SCAN."}, "caution": "Some of these results are doubtful; see the notes after them.", "structure": {"cell": {"a": 8.902, "c": 6.631}, "sites": [["Pb", "4d", 0, 0.5, 0.25], ["Pb", "8h", 0.1453, 0.1641, 0], ["O", "8g", 0.3289, 0.8289, 0.25], ["O", "8h", 0.0945, 0.6342, 0]], "relaxed_in": "r²SCAN", "starting_structure": "a measured one from the Crystallography Open Database"}, "values": {"band_gap_by_G₀W₀_from_r²SCAN_in_eV": 2.55, "least_direct_gap_by_G₀W₀_from_r²SCAN_in_eV": 2.63, "excess_of_the_least_direct_gap_over_the_band_gap_by_G₀W₀_from_r²SCAN_in_eV": 0.08}, "notes_on_the_results": {"notes": ["VASP repeated G₀W₀ from r²SCAN on the ground state's structure, with its own PAW files, on 2 k-points. A band edge lies off that mesh, so the two codes are taken to differ there as they do on it. VASP also repeated the runs that extrapolate the basis, up to a cutoff of 165 eV in the screening, on a coarse mesh. The corrections for finer meshes and higher cutoffs are our DFT code's.", "Band gap by G₀W₀: 2.55 eV with VASP's runs in place of those of our DFT code, against 2.51 from our DFT code alone. The least direct gap is 2.63 eV, against 2.59.", "G₀W₀ was repeated only on a coarser k-mesh and with the smaller bases, with no estimate of the repeat's own error. The corrections for finer meshes and for the largest basis are our DFT code's in both results, and are unchecked."]}, "run_times": {"this_calculation": ["VASP, G₀W₀@r²SCAN quasiparticle energies with their ground state, 2 runs (28 atoms, 2 k-points): 35 min (1,376 bands, 100 eV screening cutoff) and 37 min (1,472 bands, 105 eV screening cutoff) on 16 vCPUs (AMD EPYC).", "VASP, G₀W₀@r²SCAN quasiparticle energies with their ground state (28 atoms, 2 k-points, 2,700 bands, 165 eV screening cutoff): 57 min on 60 vCPUs (AMD EPYC).", "Together these used 76 vCPU-hours."]}}